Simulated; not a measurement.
{"formula": "Ba2Ir3PtSn4", "space_group": "P-4m2", "property": "orbital make-up of the electronic states", "method": {"name": "r²SCAN, with Löwdin's projections of the states", "program": "our DFT code", "known_error": "In our tests on 61 crystals, our DFT code and VASP agreed within 0.05 eV on a centre and 1 point on a share nine times in ten, but another choice of orbitals often changes a share by 10 to 60% of itself, and typically moves a centre by 0.1 eV, or by 0.3 for an early metal's d and 0.7 for a metal's p."}, "notes": ["Our DFT code projects the states on free atoms' orbitals, made orthogonal by Löwdin's method, and our own script averages over energy, so counts and shares are approximate.", "A shell's centre is the mean energy of the middle 80% of its filled states, over all its element's atoms, and its marks are the means around their 10% and 90% points. Its count includes its share of the bonds, so a formally empty shell has one too.", "Energies are from the Fermi level, and states are counted down to −12 eV, or −17 for Ba 5p, Sn 5s and Sn 5p. A shell may have gaps between its marks, so its centre is a mean and needn't be a level. Weight in a distant band can pull a mark far out, and the centre too.", "Densities of states are of both spins, and are converged to about 5%, except beside narrow peaks and in dips. Those at the Fermi level are averaged over about 0.1 eV, so beside a steep edge they take in its tail.", "The rest of the states lies in shells that aren't named, such as most elements' outer s, or in no orbital, as between the atoms. Most metals' empty p shells aren't projected on, so their neighbours' counts and shares take in part of that weight.", "The empty d shell of Ba is projected on for the shares, and not for the counts.", "The d shell of Ba is wide enough to take in part of the neighbours' states, so its weight at the Fermi level can be too high."], "values": {"filled_shells": {"Ba 5p": {"electrons_per_atom": 6.0, "centre_eV": -13.28, "lower_mark_eV": -13.4, "upper_mark_eV": -12.2}, "Ir 5d": {"electrons_per_atom": 8.3, "centre_eV": -2.29, "lower_mark_eV": -4.0, "upper_mark_eV": -1.0}, "Pt 5d": {"electrons_per_atom": 9.2, "centre_eV": -3.35, "lower_mark_eV": -4.7, "upper_mark_eV": -1.9}, "Sn 5s": {"electrons_per_atom": 1.5, "centre_eV": -7.75, "lower_mark_eV": -9.4, "upper_mark_eV": -2.8}, "Sn 5p": {"electrons_per_atom": 2.8, "centre_eV": -3.29, "lower_mark_eV": -6.6, "upper_mark_eV": -0.6}}, "states_at_the_fermi_level_per_eV_per_atom": 0.78, "mean_states_per_eV_per_atom_in_ranges_from_the_fermi_level": {"−1.5 to 0 eV": 0.58, "−0.3 to 0 eV": 0.71, "0 to 0.3 eV": 0.67, "0 to 1.5 eV": 0.5}, "shares_at_the_fermi_level_percent": {"Ir 5d": 36, "Sn 5p": 29, "Ba 5d": 16, "Pt 5d": 7, "Sn 5s": 4, "the rest": 8}, "states_at_the_fermi_level_per_eV_per_atom_of_its_element": {"Ba 5d": 0.61, "Ir 5d": 0.94, "Pt 5d": 0.51, "Sn 5s": 0.071, "Sn 5p": 0.57}}, "structure": {"cell": {"a": 4.697, "c": 10.707}, "sites": [["Ba", "2g", 0, 0.5, 0.2451], ["Ir", "1a", 0, 0, 0], ["Ir", "2g", 0, 0.5, 0.6257], ["Pt", "1b", 0.5, 0.5, 0], ["Sn", "1c", 0.5, 0.5, 0.5], ["Sn", "1d", 0, 0, 0.5], ["Sn", "2g", 0, 0.5, 0.8769]], "relaxed_in": "r²SCAN", "starting_structure": "a calculated one from the Alexandria database"}, "ground_state": {"method": "r²SCAN", "program": "our DFT code", "energy_above_hull_meV_per_atom": 51, "magnetic_order": "none"}, "notes_on_the_results": {"notes": ["Within 1.5 eV of the Fermi level the density of states, per eV and atom and averaged over about 0.1 eV, is highest (0.80) at −1.35 eV. Within 1.5 eV of the Fermi level it is lowest (0.36) at the upper end of that range.", "These states are calculated without spin–orbit coupling, which would split Ba 5p, Ir 5d, Pt 5d and Sn 5p."]}, "run_times": {"this_property": ["Our DFT code, r²SCAN single point with density of states, 2 runs (10 atoms, 256 k-points, 1,176-point k-mesh for the density of states): 39 to 41 s each on 16 vCPUs (AMD EPYC).", "Of these, the runs added for the analysis of the shells (methods run: r²SCAN) used 11 vCPU-minutes.", "Of these, the runs added for the analysis of the Fermi level (methods run: r²SCAN) used 10 vCPU-minutes.", "A calculation may also rest on runs that weren't added for it."]}}